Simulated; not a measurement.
{"formula": "Sr3SiAs4", "space_group": "Pnma", "property": "band gap", "method": {"name": "HSE06, without phonons or spin–orbit coupling, but for the values that name the coupling", "program": "dft", "known_error": "In our tests on 150 semiconductors to which it gave 1 to 4 eV, HSE06 missed the measured gap by 0.3 eV on average, and was up to about 1 eV too narrow in ionic ones."}, "notes": ["HSE06's band edges were sought on its k-mesh, at points where the ground state's bands lie at or near their edges, and where its own levels pointed to a narrower gap. So a place that symmetry doesn't fix is usually taken from those bands, and is only rough.", "Coordinates of k are in the reciprocal axes of the conventional cell."], "structure": {"cell": {"a": 8.306, "b": 10.543, "c": 9.707}, "sites": [["Sr", "4c", 0.1606, 0.25, 0.0867], ["Sr", "8d", 0.0362, 0.5502, 0.3115], ["Si", "4c", 0.2673, 0.25, 0.5496], ["As", "4c", 0.0407, 0.25, 0.4048], ["As", "4c", 0.2055, 0.25, 0.7784], ["As", "8d", 0.1367, 0.5472, 0.9642]], "relaxed_in": "r²SCAN+rVV10", "starting_structure": "a calculated one from the Alexandria database"}, "values": {"band_gap_eV": 1.7, "gap_type": "direct", "valence_top_at": "near k = (0.36, 0, 0.03)", "conduction_bottom_at": "near k = (0.36, 0, 0.03)", "least_direct_gap_eV": 1.7, "band_gap_with_spin_orbit_eV": 1.69}, "ground_state": {"method": "r²SCAN+rVV10", "program": "dft", "energy_above_hull_meV_per_atom": 47, "band_gap_eV": 1.41, "magnetic_order": "none"}, "notes_on_the_results": {"notes": ["The gap with spin–orbit coupling is HSE06's, less the 0.01 eV that the coupling takes from the gap in r²SCAN on this structure."]}, "run_times": {"this_property": ["HSE06 single point with band energies (32 atoms, 12 k-points, bands at 9 k-points): 47 s on 32 vCPUs (AMD EPYC).", "r²SCAN single point (32 atoms, 3×3×3 k-mesh): 40 s on 4 vCPUs (Intel Xeon).", "r²SCAN single point (32 atoms, 54 k-points): 18 s on 16 vCPUs (AMD EPYC).", "r²SCAN single point with band energies, 3 runs (32 atoms, 3×3×3 k-mesh): from 16 s (bands at 7 k-points) to 37 s (bands at 48 k-points) on 16 vCPUs (AMD EPYC), summing to 83 s.", "r²SCAN+SOC single point with band energies (32 atoms, 3×3×3 k-mesh, with a search for the band edges over many further k-points): 53 s on 16 vCPUs (AMD EPYC).", "Together these used 69 vCPU-minutes.", "Of these, the runs added for a study of the band edges with spin–orbit coupling (methods run: r²SCAN, r²SCAN+SOC) used 44 vCPU-minutes.", "A calculation may also rest on runs that weren't added for it."]}}